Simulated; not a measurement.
{"formula": "BaYCl5", "space_group": "C2/c", "property": "effective masses", "method": {"name": "r²SCAN+rVV10 without spin–orbit coupling or phonons, as the bare bands' conductivity masses, averaged over each edge's carriers at 300 K", "program": "The DFT code and BoltzTraP2 26.3.1", "known_error": "We have no test on bands as narrow as its holes', whose masses depend strongly on the functional, and whose real carriers often hop as small polarons, while in our tests the electrons' masses of 12 semiconductors were 8% off HSE06's."}, "notes": ["A carrier's mass is the harmonic mean over directions.", "The distance to the next band is the least at one k-point, among the states within 0.1 eV of the edge.", "Coordinates of k are in the reciprocal axes of the conventional cell.", "The remaining notes are on the crystal's structure and ground state.", "The gap of a halide in r²SCAN+rVV10 is typically 25 to 35% too narrow, by our tests."], "caution": "The crystal's structure or ground state is in some doubt; see the notes after the results.", "values": {"electron_mass_mₑ": 1.8, "electron_masses_by_direction_mₑ": {"along c": 0.8, "along b": 4.4, "normal to the bc plane": 5.7}, "electron_density_of_states_mass_mₑ": 3.6, "effective_density_of_conduction_states_at_300_K_per_cm3": 1.7e+20, "conduction_bottom_at": "zone-boundary point k = (0.5, 0.5, 0)", "distance_to_the_next_conduction_band_eV": 0.09, "hole_mass_mₑ": 5.6, "hole_masses_by_direction_mₑ": {"at 13° from [10−1]": 2.7, "at 16° from [101]": 12, "along b": 12}, "hole_density_of_states_mass_mₑ": 10, "effective_density_of_valence_states_at_300_K_per_cm3": 8.2e+20, "valence_top_at": "near k = (0.12, 0, 0.32)", "distance_to_the_next_valence_band_eV": 0.0}, "structure": {"cell": {"a": 11.099, "b": 7.59, "c": 10.611, "beta": 111.57}, "sites": [["Ba", "4e", 0, 0.4842, 0.25], ["Y", "4a", 0, 0, 0], ["Cl", "4e", 0, 0.0609, 0.25], ["Cl", "8f", 0.1045, 0.3144, 1.022], ["Cl", "8f", 0.2169, 0.1559, 0.6313]], "relaxed_in": "r²SCAN+rVV10", "starting_structure": "a calculated one from the Materials Project"}, "ground_state": {"method": "r²SCAN+rVV10", "program": "dft", "energy_above_hull_meV_per_atom": 97, "magnetic_order": "none"}, "notes_on_the_results": {"notes": ["The remaining notes are on the crystal's structure and ground state.", "The crystal's relaxation moved far from the starting structure.", "The crystal lies 97 meV per atom above another structure of this formula, one from the Materials Project in space group C2/c too but with its atoms arranged differently."]}, "run_times": {"this_property": ["r²SCAN+rVV10 single point with band energies, 5 runs (14 atoms, 30 k-points): from 7 s (bands at 44 k-points) to 42 s (bands at 320 k-points) on 16 vCPUs (Intel Xeon), summing to 2.1 min.", "r²SCAN+rVV10 single point with band energies, 2 runs (14 atoms, 30 k-points): 12 s (bands at 5 k-points) and 13 s (bands at 1 k-point) on 4 vCPUs (Intel Xeon).", "BoltzTraP2, band interpolation and Boltzmann transport (14 atoms, 8 bands, 555 irreducible k-points): 17 s on 4 vCPUs (AMD EPYC).", "Together these used 37 vCPU-minutes."]}}